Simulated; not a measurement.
{"formula": "CsNaSe", "space_group": "P4/nmm", "property": "band gap", "method": {"name": "HSE06, without phonons or spin–orbit coupling, but for the values that name the coupling", "program": "dft", "known_error": "In our tests on 150 semiconductors to which it gave 1 to 4 eV, HSE06 missed the measured gap by 0.3 eV on average, and was up to about 1 eV too narrow in ionic ones."}, "notes": ["The change that spin–orbit coupling makes to the gap is from HSE06 made self-consistent with it.", "In our tests on 16 gaps under 4 eV, HSE06 with the coupling was 0.2 eV narrower than measured on average, and it can be 1 eV narrower in an ionic crystal."], "caution": "The crystal's structure or ground state is in some doubt; see the notes after the results.", "structure": {"origin_choice": 2, "cell": {"a": 4.941, "c": 8.062}, "sites": [["Cs", "2c", 0.25, 0.25, 0.3505], ["Na", "2a", 0.75, 0.25, 0], ["Se", "2c", 0.25, 0.25, 0.8045]], "relaxed_in": "r²SCAN+rVV10", "starting_structure": "a measured one from the Crystallography Open Database"}, "values": {"band_gap_eV": 3.1, "gap_type": "indirect", "valence_top_at": "Z", "conduction_bottom_at": "Γ", "least_direct_gap_eV": 3.22, "least_direct_gap_at": "Γ", "band_gap_with_spin_orbit_eV": 2.96, "least_direct_gap_with_spin_orbit_eV": 3.09}, "ground_state": {"method": "r²SCAN+rVV10", "program": "dft", "energy_above_hull_meV_per_atom": 0, "band_gap_eV": 2.72, "magnetic_order": "none"}, "notes_on_the_results": {"notes": ["The remaining notes are on the crystal's structure and ground state.", "Learned potentials relaxed some other structures of this formula and put them higher, and DFT didn't calculate them, so one may still be lower."]}, "run_times": {"this_property": ["HSE06 single point with band energies (6 atoms, 75 k-points, bands at 7 k-points): 17 s on 16 vCPUs (AMD EPYC).", "r²SCAN+SOC single point with band energies (6 atoms, 36 k-points, with a search for the band edges over many further k-points): 5 s on 16 vCPUs (AMD EPYC).", "HSE06+SOC single point with band energies (6 atoms, 75 k-points, bands at 1 k-point): 2.0 min on 16 vCPUs (AMD EPYC).", "r²SCAN single point, 2 runs (6 atoms): 5 s (75 k-points) and 9 s (192 k-points) on 4 vCPUs (AMD EPYC).", "r²SCAN single point with band energies, 3 runs (6 atoms, 75 k-points): from 4 s (bands at 5 k-points) to 10 s (bands at 59 k-points) on 4 vCPUs (AMD EPYC), summing to 19 s.", "Together these used 40 vCPU-minutes."]}}